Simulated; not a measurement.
{"formula": "Pb6Se5", "space_group": "C2/m", "property": "electric field gradients and quadrupole couplings", "method": {"name": "r²SCAN+rVV10", "program": "dft", "known_error": "In our tests on 74 crystals, 83 quadrupole couplings of various elements lay typically 10% from the measured ones, and within 25% four times in five, though small ones can be far off."}, "notes": ["The gradients are for atoms at rest. Vzz is the tensor's principal value of largest size. A site's number counts its element's sites in the structure's order.", "Spin–orbit coupling is left out, which can move the gradients at and beside Pb. In our tests it moved some heavy elements' by next to nothing, and Bi's in Bi₂Se₃ by over half.", "We haven't compared a gradient at Pb1 and Pb2 with measurement, so the known error doesn't cover it."], "caution": "Some of these results are doubtful; see the notes after them.", "structure": {"cell": {"a": 7.348, "b": 12.75, "c": 7.431, "beta": 109.3}, "sites": [["Pb", "4i", 0.2624, 0, 0.7514], ["Pb", "8j", 0.2341, 0.3424, 0.736], ["Se", "2a", 0, 0, 0], ["Se", "4g", 0, 0.3239, 0], ["Se", "4h", 0, 0.1653, 0.5]], "relaxed_in": "r²SCAN+rVV10", "starting_structure": "a calculated one from the Alexandria database"}, "values": {"sites": {"Pb1": {"Vzz_1e21_V_per_m2": -10.6, "asymmetry": 0.13, "Vzz_axis": "towards a neighbouring Se"}, "Pb2": {"Vzz_1e21_V_per_m2": -8.77, "asymmetry": 0.08, "Vzz_axis": "towards a neighbouring Se"}, "Se1": {"Vzz_1e21_V_per_m2": -3.6, "asymmetry": 0.99}, "Se2": {"Vzz_1e21_V_per_m2": 1.74, "asymmetry": 0.73}, "Se3": {"Vzz_1e21_V_per_m2": -0.84, "asymmetry": 0.26}}}, "ground_state": {"method": "r²SCAN+rVV10", "program": "dft", "energy_above_hull_meV_per_atom": 110, "magnetic_order": "none"}, "notes_on_the_results": {"notes": ["By Löwdin's projections, Pb1's p orbital along the axis of Vzz holds 0.65 electrons, and the two across it 0.55 each on average; Pb2's p orbital along the axis of Vzz holds 0.64 electrons, and the two across it 0.54 each on average. These counts move charge from anions to cations, so they compare only between sites with like neighbours, and to about 0.03 electron. In our tests an imbalance of under 0.2 electron followed the gradient poorly.", "At Se1, Se2 and Se3, a coarser mesh of k-points may change the gradient by up to a quarter, or by 0.04 × 10²¹ V/m² where it is small.", "Where the asymmetry is near 1, Vzz's sign and axis say little.", "The remaining notes are on the crystal's structure and ground state.", "Spin–orbit coupling takes the ground state's density of states at the Fermi level from 0.08 to 0.15 per eV per atom."]}, "run_times": {"this_property": ["r²SCAN+rVV10 single point with electric field gradients, 2 runs (11 atoms): 18 s (288 k-points) and 27 s (576 k-points) on 16 vCPUs (AMD EPYC).", "r²SCAN+rVV10 single point (11 atoms, 288 k-points): 25 s on 16 vCPUs (AMD EPYC).", "Together these used 19 vCPU-minutes."]}}